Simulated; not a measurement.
{"formula": "La5In2Ge", "space_group": "Pbam", "property": "relaxed structure and formation energy", "method": {"name": "r²SCAN", "program": "dft", "known_error": "On alloys and other crystals with few anions or none in our tests, it missed measured formation enthalpies by 0.05 eV per atom and volumes by 1.5% on average. Its competing phases and elements may have used any of our builds. Put on one zero, their energies agreed within 0.13 meV per atom in nine of ten, but about one magnetic run in fifty ended in another state."}, "notes": ["The hull is built from a list of measured and predicted phases of these elements, in the same method. Most of those were relaxed by a learned potential and then loosely by DFT, which in a few left the potential's cell as it was.", "The states at the Fermi level are averaged over about 0.1 eV.", "A label such as La1 counts that element's sites, in the structure's order.", "The formation energy is relative to double hcp La, tetragonal In and diamond Ge.", "Our list of phases has no other structure of this formula, so none was compared."], "structure": {"cell": {"a": 7.004, "b": 13.509, "c": 5.381}, "sites": [["La", "2a", 0, 0, 0], ["La", "4g", 0.1441, 0.2834, 0], ["La", "4h", 0.1469, 0.586, 0.5], ["In", "4h", 0.1027, 0.8445, 0.5], ["Ge", "2c", 0, 0.5, 0]], "relaxed_in": "r²SCAN", "before_relaxation": {"source": "a calculated one from the Alexandria database", "space_group": "Pbam", "cell": {"a": 6.951, "b": 13.464, "c": 5.408}, "sites": [["La", "2a", 0, 0, 0], ["La", "4g", 0.14, 0.2826, 0], ["La", "4h", 0.1491, 0.587, 0.5], ["In", "4h", 0.1087, 0.8454, 0.5], ["Ge", "2c", 0, 0.5, 0]]}}, "values": {"formation_energy_eV_per_atom": -0.608, "energy_above_hull_meV_per_atom": 44, "cohesive_energy_eV_per_atom": 4.15, "band_gap_eV": 0.0, "states_at_fermi_level_per_eV_per_atom": 0.8, "unenhanced_sommerfeld_coefficient_mJ_per_K2_per_mol_of_atoms": 1.89, "density_g_per_cm3": 6.5, "volume_Å3_per_atom": 31.82, "magnetic_order": "none", "dimensions_of_bonding": 3, "is_polar": false, "nearest_neighbours_Å": {"La–Ge": 3.09, "La–La": 3.1, "La–In": 3.33}, "neighbours": {"La1": "4 In at 3.49 Å, 2 Ge at 3.50 Å and 8 La (4 at 3.83, 2 at 3.84 and 2 at 3.96 Å)", "La2": "1 Ge at 3.09 Å, 4 In (2 at 3.33 and 2 at 3.63 Å) and 8 La at 3.62 to 4.06 Å", "La3": "5 La (1 at 3.10, 2 at 3.81 and 2 at 3.83 Å), 2 Ge at 3.11 Å and 4 In at 3.33 to 3.93 Å", "In": "10 La at 3.33 to 3.93 Å", "Ge": "8 La (2 at 3.09, 4 at 3.11 and 2 at 3.50 Å) [cube]"}, "lowest_mixture_of_other_formulas": [{"formula": "La5In3", "space_group": "I4/mcm", "share_of_atoms": 0.583, "formation_energy_eV_per_atom": -0.547, "structure_is_by_analogy": true}, {"formula": "La4Ge3", "space_group": "I-43d", "share_of_atoms": 0.292, "formation_energy_eV_per_atom": -0.974, "structure_is_by_analogy": true}, {"formula": "La3In", "space_group": "P6_3/mmc", "share_of_atoms": 0.125, "formation_energy_eV_per_atom": -0.392, "structure_is_by_analogy": true}], "energy_above_that_mixture_meV_per_atom": 44}, "notes_on_the_results": {"notes": ["DFT reaches this structure both by itself and after a learned potential has taken the relaxation's first steps. No distortion of lower symmetry was looked for, except any that an order of spins or orbitals brings, so the crystal may be unstable against one.", "The La₃In in the mixture lies 6 meV per atom below a measured form, which is in space group Pm-3m (COD 1538828).", "No lower state came from starting with parallel or opposed spins. The first, coarse run had moments, which died in the relaxation."]}, "run_times": {"relaxation_and_ground_state": ["The learned potential PET-MAD, first guess at the structure, which DFT may not use (16 atoms): 17 s on 4 vCPUs (AMD EPYC).", "r²SCAN single point, 4 runs (16 atoms): from 30 s (80 k-points, light settings) to 96 s (24 k-points, spin-polarised) on 4 vCPUs (AMD EPYC), summing to 3.8 min.", "r²SCAN single point, 9 runs: from 14 s (16 atoms, 180 k-points) to 48 s (32 atoms, 54 k-points, spin-polarised, light settings) on 16 vCPUs (AMD EPYC), summing to 4.1 min.", "r²SCAN relaxation, 3 runs (16 atoms): from 11 s (36 k-points, 3 steps) to 77 s (80 k-points, spin-polarised, 7 steps) on 16 vCPUs (AMD EPYC), summing to 2.5 min.", "r²SCAN single point with band energies (16 atoms, 80 k-points, bands at 100 k-points): 47 s on 16 vCPUs (AMD EPYC).", "Together these used 2.2 vCPU-hours."]}}